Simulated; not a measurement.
{"formula": "SrBi2Ta2O9", "space_group": "Cmc2_1", "property": "Pockels effect", "method": {"name": "r²SCAN perturbation theory for χ⁽²⁾, the Raman tensors and the Born charges, and r²SCAN+rVV10 finite displacements for the vibrations at Γ, in a clamped cell at 0 K and at low optical frequency", "program": "The DFT code, with our own scripts for combining those by Veithen, Gonze and Ghosez's formula", "known_error": "The error of these figures isn't known, since our tests against measurement counted no such run."}, "notes": ["Where a cation has a lone pair, as Pb, Bi and Sn can, r²SCAN can greatly overstate the polar distortion, as it did in PbTiO₃ and Sn₂P₂S₆.", "The values leave out spin–orbit coupling.", "The remaining notes are on the crystal's structure and ground state.", "A crystal with this formula and space group has been made, but this one began from another, predicted structure, and needn't have the same arrangement of atoms.", "Without spin–orbit coupling, a wide gap in r²SCAN+rVV10 of an oxide of Bi is typically within about 10% of the measured edge of absorption.", "With spin–orbit coupling a gap in r²SCAN+rVV10 is usually too narrow, so it needn't be nearer the real one than the gap without."], "caution": "Some of these results are doubtful; see the notes after them.", "structure": {"cell": {"a": 30.001, "b": 5.529, "c": 5.512}, "sites": [["Sr", "4a", 0, 0.2452, 0], ["Bi", "8b", 0.1978, 0.2712, 0.4362], ["Ta", "8b", 0.0691, 0.2536, 0.4998], ["O", "4a", 0, 0.2088, 0.4981], ["O", "8b", 0.0556, 0.499, 0.7497], ["O", "8b", 0.0685, 0.0012, 0.2477], ["O", "8b", 0.131, 0.3241, 0.4983], ["O", "8b", 0.2154, 0.39, 0.7851]], "relaxed_in": "r²SCAN+rVV10", "starting_structure": "a calculated one from the Alexandria database"}, "values": {"largest_r_pm_per_V": null, "largest_n3r_pm_per_V": null, "largest_n3r_over_the_permittivity_along_the_field_pm_per_V": null}, "ground_state": {"method": "r²SCAN+rVV10", "program": "dft", "energy_above_hull_meV_per_atom": 120, "magnetic_order": "none"}, "notes_on_the_results": {"notes": ["This run failed a check, so its figures are only in these notes, as calculated, and aren't given as values. The polar vibrations' springs are so weak, above all that of the one at 16 cm⁻¹, that an error of 0.06 eV/Å² in the force constants could change the result by more than a quarter. That vibration's kinetic energy is 89% Bi and 11% O.", "The electrons' response keeps r²SCAN's own gap, which is about 2.8 eV on its k-mesh, though a mesh can miss the band edges. The cell is clamped, as above its acoustic resonances, so the part that a piezoelectric strain adds is left out.", "r in pm/V, with its electrons' and its ions' parts in brackets, and x, y and z along a, b and c: r₅₁ = +1.86 (+0.02, +1.84), r₂₃ = +1.63 (+0.46, +1.17), r₄₂ = +1.57 (+0.44, +1.13), r₁₃ = +1.39 (+0.02, +1.37), r₃₃ = +1.24 (−0.66, +1.90), and symmetry gives the rest.", "The largest coefficient for any polarisation of the light and direction of the field is 2.28 pm/V, for light polarised at θ = 46° from z and φ = 0° from x, and a field at θ = 55° from z and φ = 0° from x. The clamped permittivity along that field is 30.0.", "Of that coefficient, taken as positive, the electrons give −0.16 pm/V and the ions +2.45. The ions' largest parts come from the vibrations at 76 cm⁻¹ (−1.76 pm/V, with its kinetic energy 46% on Bi and 44% on O) and 77 cm⁻¹ (+1.29 pm/V, with 62% on O and 28% on Bi). With the force constants stiffer by an assumed error of 0.06 eV/Å², the largest r would be about 2.40 pm/V. With them as much softer, it could change far more.", "The electrons' refractive index n at low frequency is 2.154 for light polarised along a, 2.090 along b and 2.136 along c. A field E changes the refractive index n by −n³rE/2.", "The product n³r reaches 22.5 pm/V, for about the same light and field as r.", "The ratio of n³r to the clamped permittivity along the field reaches 0.91 pm/V, for light polarised at θ = 46° from z and φ = 0° from x, and a field at θ = 78° from z and φ = 0° from x. There n is 2.145, the clamped permittivity is 22.5, and r is 2.09 pm/V, of which the electrons give −0.04 pm/V and the ions +2.13. The ions' largest parts come from the vibrations at 93 cm⁻¹ (+0.95 pm/V, with its kinetic energy 60% on O, 21% on Bi and 17% on Ta) and 178 cm⁻¹ (+0.66 pm/V, with 91% on O). With the force constants stiffer by an assumed error of 0.06 eV/Å², the r in the largest n³r over the permittivity would be about 2.23 pm/V. With them as much softer, it could change far more.", "The remaining notes are on the crystal's structure and ground state.", "The crystal lies 120 meV per atom above another structure of this formula, a measured one (COD 1525918) in space group Cmc2_1 too but with its atoms arranged differently."]}, "run_times": {"this_property": ["r²SCAN DFPT Raman tensors and χ⁽²⁾ with their ground state (28 atoms, 20 k-points, further k-points of its own for the field's response): 5.7 min on 16 vCPUs (Intel Xeon).", "r²SCAN+rVV10 finite-difference Γ-point phonons with their ground state (28 atoms, 30 k-points): 12 min on 16 vCPUs (Intel Xeon).", "r²SCAN DFPT permittivity and Born charges with their ground state (28 atoms, 30 k-points, further k-points of its own for the field's response): 61 s on 16 vCPUs (Intel Xeon).", "Together these used 5.0 vCPU-hours."]}}